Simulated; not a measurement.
{"material": "amorphous Al₆₈Hf₁₉Si₁₃ oxide", "family": "amorphous high-κ oxides", "design": {"base": "Al", "second": "Hf", "second_percent": 19, "third": "Si", "third_percent": 13, "fourth": null, "fourth_percent": 0, "nitrogen": 0}, "nominal_atomic_percent": {"Al": 25.56, "Hf": 7.14, "O": 62.41, "Si": 4.89}, "method": "One cell of this glass, which learned potentials quenched from the melt and DFT then relaxed. One cell's values scatter about the glass's. Springs kept the hot anions from pairing. So fast a quench leaves more disorder than a real glass has, and the composition may really crystallise or unmix. VASP then calculated the cells in r²SCAN+rVV10 at one k-point, without spin. A cell counts as relaxed if no force is over 0.15 eV/Å. A learned potential proposes how the ions follow a strain or a field, and directions in which it slides are pinned. That can leave one cell's modulus a fifth too high. The moduli are Voigt's averages, an upper bound. Neighbours are counted within 1.32 times the cation's usual distance to its three nearest anions, and their means are over the cations. The mean bond length averages each kind of bond's median. The formation energy is from the elements' crystals and molecules, whose runs had their own cutoff and k-meshes, with no correction. The electrons' responses are plain r²SCAN's. The spectrum is of independent electrons on a finer mesh, with the empty bands raised by HSE06's shift. Tauc's line is fitted where α is 30,000 to 200,000 per cm, and no gap is given where it ends well below the cells' lowest transitions. The index is at 633 nm, from ε∞ in a finite field, with that spectrum's dispersion.", "check_against_measurements": {"summary": "Against measurements on dense films and bulk glasses of oxides and oxynitrides, this method's mean error, and its root-mean-square error in a change, were: density 1% low and 5% (45 cases); Young's modulus 18% low and 21% (29 cases); index 1% high and 3% (34 cases); dielectric constant κ 3% low and 37% (76 cases); Tauc gap 13% low and 23% (31 cases, and 1 with no value). Over amorphous materials of all sorts, they were 1% high and 2% for 50 bond lengths, and 1% high and 13% for 53 coordination numbers. No formation energy or thermal conductivity was compared.", "properties": {"density": {"bar": "met", "least_change_taken_as_resolved": "12%"}, "Young's modulus": {"bar": "missed, with an error in a change of 21% (23% among films), against a bar of 11% and 64% for predicting no change", "least_change_taken_as_resolved": "26%"}, "refractive index": {"bar": "missed, with an error in a change of 4.1% among films, against a bar of 3.5% and 19% for predicting no change", "least_change_taken_as_resolved": "7%"}, "dielectric constant κ": {"bar": "missed, with an error in a change of 37% (45% among films), against a bar of 15% and 90% for predicting no change", "least_change_taken_as_resolved": "57%"}, "Tauc gap": {"bar": "missed, with an error in a change of 23%, against a bar of 9% and 39% for predicting no change", "least_change_taken_as_resolved": "26%"}, "mean bond length": {"bar": "missed, with an error in a change of 2.7% among films, against a bar of 2% and 22% for predicting no change", "least_change_taken_as_resolved": "4%"}, "mean coordination number": {"bar": "missed, with an error in a change of 13% (15% among films), against a bar of 10% and 69% for predicting no change", "least_change_taken_as_resolved": "17%"}}}, "atoms_in_the_cell": {"Al": 26, "Hf": 7, "O": 63, "Si": 5}, "density_g_per_cm3": 4.396, "youngs_modulus_gpa": 149.566, "mean_coordination": 4.868, "mean_bond_length_angstrom": 1.873, "formation_energy_ev_per_atom": -3.261, "bulk_modulus_gpa": 112.178, "shear_modulus_gpa": 58.526, "failures": [], "structure_from_the_learned_potential": {"cubic_cell_side_angstrom": 10.554, "positions_angstrom": {"Al": [[5.726, 1.27, 0.539], [0.829, 5.496, 6.141], [2.784, 6.48, 7.871], [9.761, 7.42, 2.894], [8.635, 9.557, 7.764], [8.587, 4.841, 1.958], [8.503, 9.557, 4.998], [5.731, 3.937, 2.503], [8.125, 2.283, 1.262], [7.296, 1.846, 8.793], [4.489, 7.937, 9.736], [5.301, 9.21, 1.97], [1.787, 0.974, 8.07], [3.81, 4.76, 6.069], [10.303, 0.539, 10.469], [4.452, 2.045, 7.807], [8.248, 10.111, 2.242], [8.49, 2.19, 4.217], [3.628, 9.516, 7.762], [3.501, 5.077, 0.463], [2.489, 2.222, 1.215], [0.685, 5.736, 0.254], [2.183, 3.919, 8.985], [9.349, 4.091, 9.463], [4.056, 7.694, 4.442], [2.846, 10.271, 0.4]], "Hf": [[0.898, 8.851, 5.777], [9.655, 1.735, 6.991], [1.453, 2.583, 4.649], [3.961, 0.073, 4.972], [5.94, 7.598, 6.816], [9.285, 7.816, 10.267], [2.477, 5.141, 3.281]], "O": [[4.344, 9.068, 0.501], [0.866, 4.775, 4.556], [7.468, 1.421, 10.422], [6.291, 2.512, 1.689], [9.778, 10.165, 6.386], [2.855, 5.524, 9.381], [3.1, 8.005, 8.663], [5.854, 7.076, 4.696], [0.534, 4.29, 9.653], [9.12, 7.853, 8.036], [4.443, 6.107, 7.164], [7.261, 7.363, 10.473], [8.587, 3.027, 8.3], [2.985, 3.414, 0.028], [9.276, 0.867, 1.403], [1.401, 7.142, 6.641], [2.172, 4.798, 7.143], [3.158, 3.633, 4.835], [8.26, 6.37, 3.336], [3.955, 1.052, 1.073], [5.239, 1.499, 4.578], [8.818, 3.711, 0.509], [5.042, 3.3, 6.612], [8.448, 3.281, 2.855], [2.27, 8.783, 4.303], [7.492, 8.862, 3.638], [9.395, 9.729, 9.623], [2.904, 10.508, 9.175], [2.015, 5.535, 1.305], [1.079, 1.919, 6.65], [2.303, 0.848, 4.352], [9.224, 8.656, 1.687], [3.435, 7.215, 2.754], [9.767, 6.023, 1.367], [9.802, 5.445, 6.808], [8.836, 5.733, 9.223], [4.666, 9.326, 3.575], [8.456, 0.451, 3.865], [4.88, 6.36, 0.059], [6.808, 5.143, 1.541], [1.397, 0.945, 0.567], [1.831, 3.061, 2.638], [0.929, 7.086, 3.008], [3.365, 6.083, 4.897], [0.549, 7.251, 10.025], [5.553, 1.943, 9.137], [7.98, 0.638, 7.768], [6.552, 10.348, 1.546], [5.916, 4.044, 4.216], [0.139, 1.252, 8.823], [9.859, 8.438, 4.495], [1.981, 10.012, 6.955], [7.473, 8.988, 6.365], [7.276, 6.184, 7.11], [6.058, 7.493, 2.159], [7.444, 2.438, 5.619], [5.452, 8.672, 8.448], [4.209, 4.609, 2.076], [9.961, 2.402, 5.059], [1.971, 9.206, 1.569], [4.345, 0.505, 6.977], [2.839, 2.455, 8.255], [4.218, 8.68, 6.042]], "Si": [[8.756, 6.275, 7.685], [2.109, 8.163, 2.733], [5.902, 2.809, 5.253], [6.307, 6.521, 0.83], [6.968, 7.35, 3.573]]}}, "structure_relaxed_by_dft": {"cubic_cell_side_angstrom": 10.54, "positions_angstrom": {"Al": [[5.732, 1.262, 0.538], [0.824, 5.488, 6.131], [2.768, 6.476, 7.863], [9.752, 7.411, 2.889], [8.62, 9.54, 7.761], [8.588, 4.835, 1.957], [8.489, 9.545, 4.992], [5.73, 3.933, 2.498], [8.125, 2.277, 1.267], [7.287, 1.841, 8.781], [4.486, 7.924, 9.719], [5.289, 9.197, 1.971], [1.79, 0.979, 8.052], [3.799, 4.752, 6.066], [10.291, 0.538, 10.454], [4.451, 2.041, 7.804], [8.241, 10.095, 2.24], [8.466, 2.19, 4.218], [3.638, 9.507, 7.754], [3.502, 5.076, 0.467], [2.498, 2.219, 1.215], [0.697, 5.735, 0.243], [2.187, 3.914, 8.977], [9.341, 4.074, 9.45], [4.046, 7.684, 4.436], [2.842, 10.259, 0.395]], "Hf": [[0.893, 8.846, 5.772], [9.64, 1.73, 6.978], [1.44, 2.579, 4.635], [3.926, 0.059, 4.969], [5.926, 7.584, 6.807], [9.28, 7.799, 10.25], [2.472, 5.136, 3.276]], "O": [[4.336, 9.051, 0.501], [0.855, 4.767, 4.547], [7.476, 1.415, 10.407], [6.291, 2.509, 1.684], [9.77, 10.15, 6.382], [2.842, 5.526, 9.375], [3.098, 7.999, 8.645], [5.843, 7.07, 4.695], [0.536, 4.285, 9.631], [9.1, 7.835, 8.027], [4.431, 6.102, 7.157], [7.252, 7.356, 10.444], [8.57, 3.025, 8.283], [2.992, 3.413, 0.031], [9.272, 0.861, 1.406], [1.395, 7.136, 6.636], [2.168, 4.796, 7.135], [3.145, 3.624, 4.837], [8.253, 6.36, 3.329], [3.957, 1.049, 1.071], [5.193, 1.503, 4.558], [8.824, 3.703, 0.516], [5.023, 3.298, 6.608], [8.436, 3.28, 2.858], [2.276, 8.762, 4.303], [7.487, 8.849, 3.629], [9.386, 9.715, 9.603], [2.899, 10.496, 9.156], [2.016, 5.538, 1.305], [1.083, 1.93, 6.64], [2.269, 0.832, 4.332], [9.211, 8.644, 1.683], [3.439, 7.204, 2.742], [9.758, 6.026, 1.357], [9.785, 5.433, 6.801], [8.832, 5.721, 9.224], [4.663, 9.312, 3.575], [8.443, 0.451, 3.863], [4.872, 6.35, 0.058], [6.809, 5.132, 1.534], [1.401, 0.95, 0.561], [1.829, 3.066, 2.627], [0.93, 7.068, 3.009], [3.358, 6.077, 4.891], [0.565, 7.249, 9.996], [5.545, 1.939, 9.14], [7.963, 0.632, 7.754], [6.544, 10.329, 1.545], [5.901, 4.05, 4.212], [0.14, 1.244, 8.808], [9.849, 8.427, 4.489], [2.002, 10.013, 6.921], [7.464, 8.964, 6.353], [7.247, 6.156, 7.123], [6.054, 7.482, 2.153], [7.41, 2.422, 5.61], [5.447, 8.676, 8.436], [4.206, 4.604, 2.078], [9.937, 2.402, 5.056], [1.966, 9.201, 1.567], [4.35, 0.507, 6.967], [2.839, 2.456, 8.244], [4.215, 8.666, 6.037]], "Si": [[8.734, 6.257, 7.682], [2.107, 8.148, 2.727], [5.87, 2.805, 5.24], [6.305, 6.509, 0.823], [6.957, 7.338, 3.569]]}}, "run_times": ["melt and quench on the learned potential PET-MAD-S 1.6 (with VASP's single points, to correct its pressure), 6 runs (101 to 104 atoms): 3,765 to 6,571 s each on 4 vCPUs (AMD EPYC, Intel Xeon).", "r²SCAN+rVV10 relaxation in VASP, 6 runs (101 to 104 atoms): 248 to 556 s each on 16 vCPUs (AMD EPYC).", "r²SCAN response to a field in VASP, 4 runs (101 to 104 atoms): 737 to 932 s each on 16 vCPUs (AMD EPYC, Intel Xeon).", "r²SCAN+rVV10 force constants in VASP, 4 runs (101 to 104 atoms): 593 to 834 s each on 16 vCPUs (AMD EPYC).", "r²SCAN+rVV10 elastic constants in VASP, 6 runs (101 to 104 atoms): 801 to 1,403 s each on 16 vCPUs (AMD EPYC).", "HSE06 levels in VASP, 4 runs (101 to 104 atoms): 109 to 157 s each on 16 vCPUs (AMD EPYC).", "r²SCAN optical spectrum in VASP, 4 runs (101 to 104 atoms): 415 to 581 s each on 16 vCPUs (AMD EPYC)."]}